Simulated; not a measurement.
{"formula": "Zr5C4N", "space_group": "R-3m", "property": "surface energy and work function", "of": {"face": "(1 0 -1 1)", "terminations": ["half a plane of Zr, with N at 0.29 Å beneath it as cut", "half a plane of Zr, with C at 0.29 Å, Zr at 0.57 Å, C at 0.85 Å, Zr at 1.14 Å, C at 1.44 Å, Zr at 1.72 Å and C at 2.00 Å beneath it as cut"]}, "method": {"name": "r²SCAN on a slab", "program": "dft", "known_error": "In our r²SCAN tests, work functions were 0.2 eV too low on average and up to 0.7 (37 faces of 16 crystals), and five elements' mean surface energies within 21% of measurement; compounds' are untested."}, "notes": ["The surface stress is rough: in our test on one face of a metal, it went from 0.8 to 1.9 N/m with the mesh and the thickness.", "The cut leaves half of one plane on each side, and a face that ends in a whole plane can have very different values.", "The cut breaks 40.0 Zr–Zr (3.30 to 3.36 Å), 22.2 Zr–C (2.29 to 2.39 Å) and 6.7 Zr–N (2.36 Å) bonds per nm², for the two new faces together.", "The slab's two sides differ, so its energy and stress are their means, and any pair of numbers is in the order of the terminations.", "The slab is bare and stoichiometric. A learned potential (PET-OMat) chose its cut and starting positions, from which r²SCAN relaxed it, with its middle held. A reconstruction may have been missed, and no other thickness was tried."], "values": {"mean_surface_energy_J_per_m2": 3.31, "work_function_eV": [3.05, 3.39], "mean_tensile_surface_stress_averaged_over_directions_N_per_m": -0.7, "outer_atoms_move_out_from_slab_middle_A": [{"Zr": -0.17}, {"Zr": -0.13}]}, "structure": {"cell": {"a": 3.319, "c": 40.554}, "sites": [["Zr", "3a", 0, 0, 0], ["Zr", "6c", 0, 0, 0.2007], ["Zr", "6c", 0, 0, 0.3996], ["C", "6c", 0, 0, 0.1017], ["C", "6c", 0, 0, 0.2995], ["N", "3b", 0, 0, 0.5]], "relaxed_in": "r²SCAN", "starting_structure": "a calculated one, made by putting other elements into a structure from the Materials Project or the Crystallography Open Database and relaxing it with the learned potential PET-OMat", "slab": {"atoms": 80, "thickness_A": 11.5, "surface_cell": {"a": 6.64, "b": 13.65, "gamma": 97.0}}}, "ground_state": {"method": "r²SCAN", "program": "dft", "energy_above_hull_meV_per_atom": 10, "magnetic_order": "none"}, "notes_on_the_results": {"notes": ["Another cut of this face gives 3.53 J/m², as the mean of its two sides.", "Another cut of this face gives 3.34 J/m², as the mean of its two sides.", "Another cut of this face gives 3.4 J/m².", "The remaining notes are on the crystal's structure and ground state.", "Another structure of this formula, one from Alexandria in space group Immm, lies 10 meV per atom below the crystal."]}, "run_times": {"this_property": ["The learned potential PET-OMat, first guess at the structure, which DFT may not use (10 atoms): 9 s on 4 vCPUs (Intel Xeon).", "The learned potential PET-OMat, screening and relaxations of candidate slabs, 3 runs (at most 112 atoms): from 26 s (1 face) to 2.0 min (14 faces) on 16 vCPUs (AMD EPYC), summing to 3.9 min.", "r²SCAN relaxation in a fixed cell, 6 runs (cell with vacuum): from 19 s (20 atoms, 77 k-points, 5 steps) to 3.6 min (80 atoms, 18 k-points, 6 steps) on 16 vCPUs (AMD EPYC), summing to 11 min.", "r²SCAN single point, 2 runs: 2.8 min (10 atoms, 1,904 k-points) and 3.7 min (50 atoms, 68 k-points, cell with vacuum) on 4 vCPUs (Intel Xeon).", "r²SCAN single point, 8 runs: from 21 s (20 atoms, 170 k-points, cell with vacuum) to 3.3 min (80 atoms, 36 k-points, cell with vacuum) on 16 vCPUs (AMD EPYC), summing to 12 min.", "Together these used 7.7 vCPU-hours.", "These runs were for 6 cuts of its faces together."]}}